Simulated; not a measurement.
{"formula": "Ge2Sb2Te5", "space_group": "P-3m1", "property": "vacancy", "of": {"defect": "Te vacancy", "site": ["Te", "2d", "1/3", "2/3", 0.4126], "charge": 0}, "method": {"name": "r²SCAN+rVV10 supercell, relaxed in a fixed cell", "program": "our DFT code", "known_error": "In 25 pure metals the vacancy's energy was 0.3 eV from the measured one on average and up to 1.1 eV off, and five vacancies other than O's in compounds with a gap were 0.2 to 1.1 eV too low; no alloy or metallic compound was checked, and of magnetic compounds only two oxides, whose O vacancies were 0.3 and 0.9 eV too high."}, "notes": ["It is in a supercell of 63 atoms that repeats every 11.2 Å.", "In the compound the chemical potential of Te is at most its element's, and wherever it is lower, the vacancy costs less by as much.", "Only the neutral defect was calculated, though in a crystal with a gap a charged one may cost less.", "An element's sites are numbered in the order in which the structure lists them.", "The values leave out spin–orbit coupling.", "The remaining notes are on the crystal's structure and ground state.", "A crystal with this formula and space group has been made, but this one began from another, predicted structure, and needn't have the same arrangement of atoms.", "Without spin–orbit coupling, a narrow gap in r²SCAN+rVV10 of a compound of Sb, Te, Hg or Tl can be too wide as well as too narrow.", "With spin–orbit coupling a gap in r²SCAN+rVV10 is usually too narrow, so it needn't be nearer the real one than the gap without."], "caution": "Some of these results are doubtful; see the notes after them.", "values": {"formation_energy_with_its_atom_put_in_its_element_eV": 1.59, "the_same_with_no_atom_moved_eV": 1.81, "element_as": "trigonal Te (space group P3_121)", "change_of_net_moment_muB": 0.0, "is_lower_by_another_search": true}, "structure": {"cell": {"a": 4.246, "c": 17.214}, "sites": [["Ge", "2d", "1/3", "2/3", 0.0993], ["Sb", "2c", 0, 0, 0.3134], ["Te", "1a", 0, 0, 0], ["Te", "2d", "1/3", "2/3", 0.4126], ["Te", "2d", "1/3", "2/3", 0.8038]], "relaxed_in": "r²SCAN+rVV10", "starting_structure": "a calculated one from the Materials Project"}, "ground_state": {"method": "r²SCAN+rVV10", "program": "our DFT code", "energy_above_hull_meV_per_atom": 17, "magnetic_order": "none"}, "notes_on_the_results": {"notes": ["Of the sites that DFT relaxed, the cheapest is Te2.", "Relaxing moves the nearest atoms: 3 Sb by 0.19 Å inwards on average.", "The crystal's gap in r²SCAN+rVV10 is 0.30 eV, and the vacancy leaves 2.0 empty states in it, about 0.2 eV above the valence band (from −0.4 to 0.2 eV in this cell). Its filled levels lie in the valence band or near it, so any electrons that it frees lie that low, which doesn't rule out a deep donor.", "The final run's finer k-points raised the vacancy's energy by 0.28 eV, which is included. The vacancy is set against the supercell relaxed without it, which lies 0.03 eV above the undistorted crystal. A learned potential (PET-OMat) gave DFT its first guesses, and found no other low minimum by pushing the atoms around this vacancy. Also relaxed: Te3 from a pushed guess, 0.11 eV higher (its largest move is Sb's 0.89 Å and its shortest new contact is Sb–Sb at 3.25 Å); Te3 from its first guess, 0.24 eV higher (its largest move is Sb's 0.39 Å and its shortest new contact is Sb–Sb at 3.58 Å); Te1 from a pushed guess, 0.60 eV higher (its largest move is Ge's 0.90 Å and its shortest new contact is Ge–Ge at 2.76 Å); Te1 from its first guess, 0.88 eV higher.", "Our separate study of its charges, by VASP in the same functional, gave the neutral vacancy 1.26 eV against its element. So a lower form may have been missed here, though that study's supercell and single k-point may account for a few tenths of an eV."]}, "run_times": {"this_property": ["The learned potential PET-OMat, relaxations of a supercell with a vacancy (62 atoms, 3 defect positions): 57 s on 16 vCPUs (AMD EPYC).", "Our DFT code, r²SCAN+rVV10 relaxation in a fixed cell, 7 runs (9 k-points): from 39 s (62 atoms, 5 steps) to 3.1 min (62 atoms, 11 steps) on 16 vCPUs (AMD EPYC), summing to 12 min.", "Our DFT code, r²SCAN+rVV10 single point, 18 runs: from 19 s (62 atoms, 9 k-points) to 2.7 min (62 atoms, 9 k-points, spin-polarised) on 16 vCPUs (AMD EPYC), summing to 22 min.", "Our DFT code, r²SCAN+rVV10 single point, 2 runs (9 atoms): 11 s (63 k-points) and 19 s (168 k-points) on 4 vCPUs (AMD EPYC).", "Together these used 9.6 vCPU-hours.", "Its runs, timed or not, include those on the perfect crystal, but not any shared ones behind its element's energy."]}}